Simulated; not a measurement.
{"formula": "Sr2HfZrO6", "space_group": "Fm-3m", "property": "Seebeck coefficient against doping and temperature", "of": {"carriers": "electrons"}, "method": {"name": "Boltzmann equation at a constant relaxation time, on HSE06's bands with spin–orbit coupling, as our own script fitted them to its levels and r²SCAN's", "program": "The DFT code and BoltzTraP2 26.3.1", "known_error": "In our only tests with gaps over 1 eV in r²SCAN, on three oxides and TiCoSb, whose gaps reach 2.2 eV, it fell short of all 14 measured coefficients, typically by a third."}, "notes": ["BoltzTraP2 interpolated the bands from 77 k-points that symmetry leaves distinct, and misses further points near the edges by about 1 meV.", "Each mass is that of one parabolic band with as many electrons and the same conductivity or Seebeck coefficient.", "While one sign of carrier conducts, the coefficient depends on how the relaxation time changes with energy, and not on its length. The second set of values has scattering in proportion to the density of states, which in doped crystals missed measurements by more, nearly always falling short, and sometimes had the wrong sign.", "Doping only moves the Fermi level in the static crystal's bands, which is crude at 10²¹ per cm³. Phonon drag and polarons are left out, and whether the crystal can be so doped or so heated isn't calculated.", "The remaining notes are on the crystal's structure and ground state.", "The gap in r²SCAN is typically 20 to 30% too narrow, by our tests."], "caution": "Some of these results are doubtful; see the notes after them.", "values": {"net_doping_per_cm3": [1e+18, 1e+19, 1e+20, 1e+21], "seebeck_coefficient_microvolt_per_K": {"300 K": [-492, -298, -132, -43], "600 K": [-601, -404, -219, -83], "900 K": [-667, -469, -277, -119]}, "seebeck_coefficient_with_scattering_by_density_of_states_microvolt_per_K": {"300 K": [-427, -236, -83, -24], "600 K": [-530, -333, -154, -46], "900 K": [-592, -395, -207, -70]}, "conductivity_over_relaxation_time_1e18_per_ohm_m_s": {"300 K": [0.051, 0.51, 5.0, 47], "600 K": [0.049, 0.49, 4.9, 47], "900 K": [0.048, 0.48, 4.8, 46]}, "fermi_level_above_the_conduction_band_bottom_eV": {"300 K": [-0.08, -0.02, 0.07, 0.3], "600 K": [-0.22, -0.1, 0.04, 0.29], "900 K": [-0.39, -0.21, -0.02, 0.27]}, "conductivity_mass_in_electron_masses": {"300 K": [0.55, 0.55, 0.57, 0.59], "600 K": [0.57, 0.57, 0.58, 0.6], "900 K": [0.58, 0.58, 0.59, 0.61]}, "seebeck_mass_in_electron_masses": {"300 K": [0.99, 1.0, 1.1, 1.5], "600 K": [1.2, 1.2, 1.2, 1.5], "900 K": [1.3, 1.3, 1.3, 1.5]}, "highest_power_factor_over_relaxation_time_1e10_W_per_m_K2_s": {"300 K": 9.5, "600 K": 33, "900 K": 65}, "doping_at_that_power_factor_per_cm3": {"300 K": 4e+20, "600 K": 8e+20, "900 K": 1e+21}, "seebeck_coefficient_at_that_power_factor_microvolt_per_K": {"300 K": -68, "600 K": -95, "900 K": -119}, "with_a_coefficient_of_at_least_100_microvolt_per_K": {"highest_power_factor_over_relaxation_time_1e10_W_per_m_K2_s": {"300 K": 9.1, "600 K": 33}, "doping_at_that_power_factor_per_cm3": {"300 K": 2e+20, "600 K": 7e+20}, "seebeck_coefficient_at_that_power_factor_microvolt_per_K": {"300 K": -100, "600 K": -101}}, "gap_of_these_bands_eV": 5.04}, "structure": {"cell": {"a": 8.265}, "sites": [["Sr", "8c", 0.25, 0.25, 0.25], ["Hf", "4a", 0, 0, 0], ["Zr", "4b", 0.5, 0.5, 0.5], ["O", "24e", 0.2491, 0, 0]], "relaxed_in": "r²SCAN", "starting_structure": "a calculated one from the Materials Project"}, "ground_state": {"method": "r²SCAN", "program": "dft", "energy_above_hull_meV_per_atom": 45, "magnetic_order": "none"}, "notes_on_the_results": {"notes": ["The bands are r²SCAN's, corrected by a fit to HSE06's own levels at 46 k-points. Near the edges the fit misses a point that is left out of it by about 2 meV, on average.", "The bands have a gap of 5.04 eV, against a gap of 4.06 eV in r²SCAN with spin–orbit coupling.", "Within 0.3 eV of their bottom, the conduction bands have minima at Γ (one valley, shared by 2 bands) and at Γ (one valley, 0.14 eV higher).", "The highest power factor is sought among the dopings of 10¹⁷ to 10²¹ per cm³ that give the coefficient the carriers' own sign, and leave the Fermi level within 0.5 eV of the gap. At 900 K it is still rising at one of those limits. At 300 and 600 K its coefficient is under 100 μV/K in size, so the carriers' own conduction of heat would leave a poor thermoelectric.", "The remaining notes are on the crystal's structure and ground state.", "Another structure of this formula, one from our own calculations in space group P2_1/c, lies 45 meV per atom below the crystal."]}, "run_times": {"this_property": ["r²SCAN+SOC single point with band energies, 3 runs (10 atoms, 4×4×4 k-mesh): from 12 s (bands at 4 k-points) to 28 s (bands at 20 k-points) on 4 vCPUs (Intel Xeon), summing to 57 s.", "r²SCAN+SOC single point with band energies (10 atoms, 4×4×4 k-mesh, bands at 63 k-points): 15 s on 16 vCPUs (Intel Xeon).", "Gaussian-process model of a hybrid's correction to the bands, 3 runs: 1 to 2 s each on 4 vCPUs (AMD EPYC), summing to 4 s.", "HSE06+SOC single point with band energies, 2 runs (10 atoms, 3×3×3 k-mesh, light settings): 74 s (bands at 19 k-points) and 97 s (bands at 23 k-points) on 16 vCPUs (Intel Xeon).", "BoltzTraP2, band interpolation and Boltzmann transport (10 atoms, 12 bands, 77 irreducible k-points): 6 s on 4 vCPUs (AMD EPYC).", "BoltzTraP2, band interpolation and search for valleys (10 atoms, 12 bands, 77 irreducible k-points): 3 s on 4 vCPUs (AMD EPYC).", "Together these used 54 vCPU-minutes."]}}